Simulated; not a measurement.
{"formula": "Y2Cu4GaAl3", "space_group": "P-4m2", "property": "orbital make-up of the electronic states", "method": {"name": "r²SCAN, with Löwdin's projections of the states", "program": "our DFT code", "known_error": "In our tests on 61 crystals, our DFT code and VASP agreed within 0.05 eV on a centre and 1 point on a share nine times in ten, but another choice of orbitals often changes a share by 10 to 60% of itself, and typically moves a centre by 0.1 eV, or by 0.3 for an early metal's d and 0.7 for a metal's p."}, "notes": ["Our DFT code projects the states on free atoms' orbitals, made orthogonal by Löwdin's method, and our own script averages over energy, so counts and shares are approximate.", "A shell's centre is the mean energy of the middle 80% of its filled states, over all its element's atoms, and its marks are the means around their 10% and 90% points. Its count includes its share of the bonds, so a formally empty shell has one too.", "Energies are from the Fermi level, and states are counted down to −12 eV, or −17 for Y 4d, Ga 4s, Ga 4p and Al 3p. A shell may have gaps between its marks, so its centre is a mean and needn't be a level. Weight in a distant band can pull a mark far out, and the centre too.", "Densities of states are of both spins, and are converged to about 5%, except beside narrow peaks and in dips. Those at the Fermi level are averaged over about 0.1 eV, so beside a steep edge they take in its tail.", "The rest of the states lies in shells that aren't named, such as most elements' outer s, or in no orbital, as between the atoms. Most metals' empty p shells aren't projected on, so their neighbours' counts and shares take in part of that weight.", "The d shell of Y is wide enough to take in part of the neighbours' states, so its weight in the filled states and at the Fermi level can be too high."], "values": {"filled_shells": {"Y 4d": {"electrons_per_atom": 2.1, "centre_eV": -2.14, "lower_mark_eV": -5.9, "upper_mark_eV": -0.2}, "Cu 3d": {"electrons_per_atom": 9.7, "centre_eV": -3.53, "lower_mark_eV": -4.3, "upper_mark_eV": -2.7}, "Ga 4s": {"electrons_per_atom": 1.1, "centre_eV": -6.71, "lower_mark_eV": -9.3, "upper_mark_eV": -2.1}, "Ga 4p": {"electrons_per_atom": 2.6, "centre_eV": -3.06, "lower_mark_eV": -6.8, "upper_mark_eV": -0.6}, "Al 3p": {"electrons_per_atom": 2.5, "centre_eV": -2.67, "lower_mark_eV": -6.3, "upper_mark_eV": -0.5}}, "states_at_the_fermi_level_per_eV_per_atom": 0.45, "mean_states_per_eV_per_atom_in_ranges_from_the_fermi_level": {"−1.5 to 0 eV": 0.53, "−0.3 to 0 eV": 0.46, "0 to 0.3 eV": 0.43, "0 to 1.5 eV": 0.32}, "shares_at_the_fermi_level_percent": {"Y 4d": 40, "Al 3p": 32, "Cu 3d": 10, "Ga 4p": 7, "the rest": 12}, "states_at_the_fermi_level_per_eV_per_atom_of_its_element": {"Y 4d": 0.91, "Cu 3d": 0.11, "Ga 4s": 0.023, "Ga 4p": 0.3, "Al 3p": 0.48}}, "structure": {"cell": {"a": 4.112, "c": 10.056}, "sites": [["Y", "2g", 0, 0.5, 0.2486], ["Cu", "1a", 0, 0, 0], ["Cu", "1b", 0.5, 0.5, 0], ["Cu", "2g", 0, 0.5, 0.6346], ["Ga", "1c", 0.5, 0.5, 0.5], ["Al", "1d", 0, 0, 0.5], ["Al", "2g", 0, 0.5, 0.8727]], "relaxed_in": "r²SCAN", "starting_structure": "a calculated one from the Alexandria database"}, "ground_state": {"method": "r²SCAN", "program": "our DFT code", "energy_above_hull_meV_per_atom": 60, "magnetic_order": "none"}, "notes_on_the_results": {"notes": ["Within 1.5 eV of the Fermi level the density of states, per eV and atom and averaged over about 0.1 eV, is highest (0.62) at −0.90 eV. Within 1.5 eV of the Fermi level it is lowest (0.17) at the upper end of that range."]}, "run_times": {"this_property": ["Our DFT code, r²SCAN single point with density of states (10 atoms, 324 k-points, 1,792-point k-mesh for the density of states): 27 s on 16 vCPUs (AMD EPYC)."]}}